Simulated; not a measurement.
{"formula": "Hf(BH4)4", "space_group": "P-43m", "property": "electric field gradients and quadrupole couplings", "method": {"name": "r²SCAN+rVV10", "program": "dft", "known_error": "In our tests on 74 crystals, 83 quadrupole couplings of various elements lay typically 10% from the measured ones, and within 25% four times in five, though small ones can be far off."}, "notes": ["The gradients are for atoms at rest. Vzz is the tensor's principal value of largest size. A coupling is the size of eQVzz/h, for the isotope's tabulated quadrupole moment Q (Stone, IAEA, INDC(NDS)-0833, 2021). A site's number counts its element's sites in the structure's order.", "Spin–orbit coupling is left out, which can move the gradients at and beside Hf. In our tests it moved some heavy elements' by next to nothing, and Bi's in Bi₂Se₃ by over half.", "Our tests had no ²H.", "The remaining notes are on the crystal's structure and ground state.", "In a crystal of molecules, the gap in r²SCAN+rVV10 was typically 35 to 45% narrower than by G₀W₀ in our tests."], "values": {"sites": {"Hf": {"Vzz_1e21_V_per_m2": 0.0}, "B": {"Vzz_1e21_V_per_m2": -1.33, "asymmetry": 0.0, "Vzz_axis": "along ⟨111⟩ (towards a neighbouring H)", "isotope": "11B", "quadrupole_coupling_size_MHz": 1.31, "highest_NQR_line_MHz": 0.653}, "H1": {"Vzz_1e21_V_per_m2": 2.06, "asymmetry": 0.0, "isotope": "2H", "quadrupole_coupling_size_MHz": 0.142, "highest_NQR_line_MHz": 0.107}, "H2": {"Vzz_1e21_V_per_m2": 1.49, "asymmetry": 0.32, "isotope": "2H", "quadrupole_coupling_size_MHz": 0.103, "highest_NQR_line_MHz": 0.085}}}, "structure": {"cell": {"a": 5.74}, "sites": [["Hf", "1a", 0, 0, 0], ["B", "4e", 0.2293, 0.2293, 0.2293], ["H", "4e", 0.3485, 0.3485, 0.3485], ["H", "12i", 0.2606, 0.2606, 0.0171]], "relaxed_in": "r²SCAN+rVV10", "starting_structure": "a calculated one from the Materials Project"}, "ground_state": {"method": "r²SCAN+rVV10", "program": "dft", "energy_above_hull_meV_per_atom": 0, "magnetic_order": "none"}, "notes_on_the_results": {"notes": ["Among the atoms of B, Vzz lies along 4 different directions.", "By Löwdin's projections, B's p orbital along the axis of Vzz holds 1.07 electrons, and the two across it 0.79 each on average. These counts move charge from anions to cations, so they compare only between sites with like neighbours, and to about 0.03 electron. In our tests such counts followed large changes of a gradient, but not always those of about 10%."]}, "run_times": {"this_property": ["r²SCAN+rVV10 single point with electric field gradients (21 atoms, 256 k-points): 8 s on 4 vCPUs (AMD EPYC).", "r²SCAN+rVV10 single point (21 atoms, 256 k-points): 7 s on 4 vCPUs (AMD EPYC).", "Together these used 60 vCPU-seconds."]}}